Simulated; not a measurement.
{"formula": "NiIrGaAl", "space_group": "P4mm", "property": "orbital make-up of the electronic states", "method": {"name": "r²SCAN, with Löwdin's projections of the states", "program": "our DFT code", "known_error": "In our tests on 61 crystals, our DFT code and VASP agreed within 0.05 eV on a centre and 1 point on a share nine times in ten, but another choice of orbitals often changes a share by 10 to 60% of itself, and typically moves a centre by 0.1 eV, or by 0.3 for an early metal's d and 0.7 for a metal's p."}, "notes": ["Our DFT code projects the states on free atoms' orbitals, made orthogonal by Löwdin's method, and our own script averages over energy, so counts and shares are approximate.", "A shell's centre is the mean energy of the middle 80% of its filled states, over all its element's atoms, and its marks are the means around their 10% and 90% points. Its count includes its share of the bonds, so a formally empty shell has one too.", "Energies are from the Fermi level, and states are counted down to −12 eV, or −17 for Ga 4s, Ga 4p and Al 3p. A shell may have gaps between its marks, so its centre is a mean and needn't be a level. Weight in a distant band can pull a mark far out, and the centre too.", "Densities of states are of both spins, and are converged to about 5%, except beside narrow peaks and in dips. Those at the Fermi level are averaged over about 0.1 eV, so beside a steep edge they take in its tail.", "The rest of the states lies in shells that aren't named, such as most elements' outer s, or in no orbital, as between the atoms. Most metals' empty p shells aren't projected on, so their neighbours' counts and shares take in part of that weight.", "These states are calculated without spin–orbit coupling, which would split Ir 5d."], "structure": {"cell": {"a": 2.942, "c": 5.898}, "sites": [["Ni", "1a", 0, 0, 0], ["Ir", "1a", 0, 0, 0.4962], ["Ga", "1b", 0.5, 0.5, 0.7695], ["Al", "1b", 0.5, 0.5, 0.2389]], "relaxed_in": "r²SCAN", "starting_structure": "a calculated one from the Alexandria database"}, "values": {"filled_shells": {"Ni 3d": {"electrons_per_atom": 8.9, "centre_eV": -2.35, "lower_mark_eV": -4.1, "upper_mark_eV": -1.1}, "Ir 5d": {"electrons_per_atom": 8.1, "centre_eV": -3.67, "lower_mark_eV": -6.5, "upper_mark_eV": -1.7}, "Ga 4s": {"electrons_per_atom": 1.0, "centre_eV": -8.34, "lower_mark_eV": -11.3, "upper_mark_eV": -4.6}, "Ga 4p": {"electrons_per_atom": 2.3, "centre_eV": -5.11, "lower_mark_eV": -9.4, "upper_mark_eV": -1.6}, "Al 3p": {"electrons_per_atom": 2.2, "centre_eV": -5.09, "lower_mark_eV": -9.1, "upper_mark_eV": -1.7}}, "states_at_the_fermi_level_per_eV_per_atom": 0.35, "mean_states_per_eV_per_atom_in_ranges_from_the_fermi_level": {"−1.5 to 0 eV": 0.38, "−0.3 to 0 eV": 0.4, "0 to 0.3 eV": 0.35, "0 to 1.5 eV": 0.34}, "shares_at_the_fermi_level_percent": {"Ni 3d": 35, "Ir 5d": 28, "Ga 4p": 13, "Al 3p": 12, "Ga 4s": 3, "the rest": 11}, "states_at_the_fermi_level_per_eV_per_atom_of_its_element": {"Ni 3d": 0.49, "Ir 5d": 0.39, "Ga 4s": 0.036, "Ga 4p": 0.18, "Al 3p": 0.17}}, "ground_state": {"method": "r²SCAN", "program": "our DFT code", "energy_above_hull_meV_per_atom": 101, "magnetic_order": "none"}, "notes_on_the_results": {"notes": ["Within 1.5 eV of the Fermi level the density of states, per eV and atom and averaged over about 0.1 eV, is highest (0.75) at the lower end of that range. Within 1.5 eV of the Fermi level it is lowest (0.28) at +0.35 eV."]}, "run_times": {"this_property": ["Our DFT code, r²SCAN single point with density of states (4 atoms, 864 k-points, 5,324-point k-mesh for the density of states): 18 s on 4 vCPUs (AMD EPYC)."]}}